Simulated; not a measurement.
{"property": "hyperfine couplings of a paramagnetic defect, as ESR and ENDOR would see them", "host": "tetragonal SrTiO₃", "formula": "SrTiO3", "defect": "Al on a site of Ti next to a vacancy of O", "symbol": "Al_Ti–v_O", "charge": 2, "spin_S": "1/2", "lies_on": "site 1 of O's 2 kinds (4 Sr and 2 Ti at a mean 2.49 Å in the crystal)", "method": "Every coupling is calculated by DFT, and not measured, in the plane-wave PAW program VASP 6.6.1 (a patched build), with the tensors as in Szász, Hornos, Marsman and Gali (Phys. Rev. B 88, 075202). Each is under its method's name: the screened hybrid HSE06; DD-PBE0, an unscreened hybrid with a share of 1/ε∞ = 0.177 of exact exchange (with ε∞ from r²SCAN in our DFT code); the meta-GGA r²SCAN; or the GGA PBEsol. With less exact exchange a trapped carrier tends to spread further. The cell has 130 sites, on r²SCAN's lattice from our DFT code, with the Γ point alone, a cutoff of 400 eV and the PAW files Al_GW, O, Sr_sv_GW and Ti_sv. The starting structure and the spin came from an earlier search over sites, shapes and spins, in r²SCAN and HSE06 in our DFT code. HSE06 relaxed it at that spin, aiming at forces under 0.05 eV/Å. Each method was then made self-consistent at that one structure and spin, from HSE06's orbitals. The contact term includes VASP's perturbative term for the core's polarisation at O and Ti, which VASP finds with a GGA's potential in every method. It leaves out the frozen core's polarisation at Al and Sr. The calculation is scalar-relativistic, with no spin–orbit coupling, and so has no g shift and no orbital term. It has no vibrations either. Nuclear spins, moments and abundances are from EasySpin's table, after Stone (IAEA INDC(NDS)-0658 and 0650).", "lab_check": "For nuclei other than transition-metal guests' own, the method passed its check against 73 measured couplings of 45 centres: HSE06's median error in a coupling's size was 7%, with 65 within 30%. DD-PBE0's was 7%, r²SCAN's 10% and PBEsol's 19%. HSE06's median error in 16 measured quadrupole couplings' sizes was 8%, and 58 of 71 centres had the point group of their source's model. Signs weren't checked, and many of the measured values were read from abstracts or from others' tables. Another 8 measured centres have no finished calculation.", "known_error": "In tests in HSE06 on a few centres, the largest coupling of the atom with the most spin changed by up to 7% in a cell twice as large (5 centres, in SiC, AlN, Si₃N₄ and HfO₂), by up to 3% with a higher cutoff and finer grids (9 centres), and by under 1% when relaxed further (10). In the first two of those tests, weaker couplings changed by up to 11% and 6%. All of those were at the Γ point. For five more centres in smaller cells of InGaZnO₄, In₂O₃ and ZnO, three of them at a mean-value point, the higher cutoff and finer grids changed none by over 4%. In narrower gaps the spin reaches further, and the errors are larger: for Se⁺ in Si, in PBEsol, 512 sites on a mesh changed the nearest Si's coupling by about 20%, and a weaker one by over a factor of two. Each PAW file was tested on a few small radicals or free ions, against all-electron X2C in PySCF in the same functional, with the coupling's operator by our own code. Each isotope below has VASP's error in a for the worst test with s-like spin, and for the worst with pure p or d spin, whose a comes from polarisation alone, where there was such a test. Those errors are percentages of the all-electron HSE06 value, and a positive one lies on the side away from zero. With p or d spin, much of r²SCAN's and PBEsol's difference from HSE06 in a is this error in the core's treatment, so b and the atoms' spins compare the functionals more fairly. The field gradients weren't tested in that way. Quadrupole couplings of B, Zn, Ga, Ge and In may be somewhat off. Searching 61 defects again, with three times the random moves, found a lower state at 7 of their 183 stable charges (4%).", "definitions": "Couplings are for H = S·A·I, with the state's whole spin S, and include the sign of the isotope's magnetic moment. The isotropic part a is the contact term. The axial part b is half of the dipolar principal value of largest size, so an axial tensor has a + 2b along its axis and a − b across it. At g = 2, 28.0 MHz splits a line by 1 mT. Vzz is the electric field gradient's principal value of largest size, and η is |Vxx − Vyy|/|Vzz|. In the methods other than HSE06, b and Vzz are from the principal values whose axes lie nearest to HSE06's. An atom's spin is the net spin, in electrons, of all the space that is nearer to it than to any other atom, so a vacancy's is shared among its neighbours. The parts by angular momentum are those within its PAW sphere, which misses much of a diffuse orbital and can take in some of a neighbour's. Places are in Å from the defect's middle. They and the axes are in the Cartesian frame of the primitive cell below. A small v is a vacancy.", "notes": ["A list of an atom's neighbours stops at twelve, so more can lie within its range of lengths.", "The quadrupole coupling of Al may be somewhat too small, through its PAW file.", "In the search for starts, HSE06's perfect cell of this host gained energy by distorting, so some of the distortion here may be the host's own."], "structure_in_HSE06": {"in_words": "One Al lies on a 6-fold site of Ti, with 5 O at 1.78 to 1.85 Å. A 6-fold site of O is empty, 2.19 Å from the Al.", "atoms_as_element_x_y_z_spin": ["Al 0.08 0.00 -1.09 -0.01", "O 0.07 0.00 -2.87 0.00", "O -1.32 1.13 -0.69 0.47", "O 1.32 -1.32 -0.72 0.01", "O -1.32 -1.15 -0.72 0.48", "O 1.31 1.34 -0.74 0.01", "Ti -0.06 -0.02 3.24 0.00", "O -1.35 1.34 2.90 0.00", "O 1.32 -1.33 2.81 0.00", "O -1.36 -1.35 2.90 0.00", "O 1.33 1.35 2.86 0.00", "Sr -2.90 0.00 1.13 -0.01", "Sr -0.09 -2.83 1.13 0.00", "Sr -0.09 2.83 1.14 0.00", "Sr 2.80 0.00 1.12 0.00", "Sr 2.74 0.01 -2.82 0.00", "Sr -0.09 -2.78 -2.82 0.00", "Sr -0.06 2.78 -2.83 0.00", "Sr -2.84 -0.01 -2.77 -0.01", "Ti -0.09 -0.02 -4.77 0.00"]}, "spin_on_all_atoms_by_element": {"HSE06": {"Al": -0.01, "O": 1.04, "Sr": -0.01, "Ti": -0.02}, "DD-PBE0": {"Al": -0.01, "O": 1.04, "Sr": -0.01, "Ti": -0.02}, "r²SCAN": {"Al": -0.01, "O": 1.05, "Sr": -0.01, "Ti": -0.02}, "PBEsol": {"Al": -0.01, "O": 1.04, "Sr": -0.01, "Ti": -0.03}}, "isotopes": {"²⁷Al": {"I": "5/2", "γ/2π_MHz/T": 11.103, "Q_barn": 0.1466, "natural_abundance_percent": 100.0, "tests_on_radicals": {"with s-like spin": {"all_electron_a_in_HSE06_MHz": 640, "VASP's_error_percent": {"HSE06": -1, "r²SCAN": -5, "PBEsol": 0}}, "with pure p spin": {"all_electron_a_in_HSE06_MHz": -118, "VASP's_error_percent": {"HSE06": 4, "r²SCAN": 11, "PBEsol": -4}}, "VASP's_error_in_b_in_HSE06_percent": 0}}, "¹⁷O": {"I": "5/2", "γ/2π_MHz/T": -5.774, "Q_barn": -0.0256, "natural_abundance_percent": 0.038, "tests_on_radicals": {"with s-like spin": {"all_electron_a_in_HSE06_MHz": -275, "VASP's_error_percent": {"HSE06": 3, "r²SCAN": 15, "PBEsol": 6}}, "with pure p spin": {"all_electron_a_in_HSE06_MHz": -58.8, "VASP's_error_percent": {"HSE06": 5, "r²SCAN": 69, "PBEsol": 19}}, "VASP's_error_in_b_in_HSE06_percent": 2}}, "⁸⁷Sr": {"I": "9/2", "γ/2π_MHz/T": -1.851, "Q_barn": 0.305, "natural_abundance_percent": 7.0, "tests_on_radicals": {"with s-like spin": {"all_electron_a_in_HSE06_MHz": -405, "VASP's_error_percent": {"HSE06": -2, "r²SCAN": 24, "PBEsol": -1}}, "VASP's_error_in_b_in_HSE06_percent": 8}}, "⁴⁷Ti": {"I": "5/2", "γ/2π_MHz/T": -2.404, "Q_barn": 0.302, "natural_abundance_percent": 7.44, "tests_on_radicals": {"with pure d spin": {"all_electron_a_in_HSE06_MHz": 54.8, "VASP's_error_percent": {"HSE06": 21, "r²SCAN": -7}}, "with s-like spin": {"all_electron_a_in_HSE06_MHz": -40.1, "VASP's_error_percent": {"HSE06": -18, "r²SCAN": 28, "PBEsol": -20}}, "VASP's_error_in_b_in_HSE06_percent": 6}}}, "about_the_shells": "No symmetry was imposed on the runs. The approximate point group has those of the crystal's operations that keep the nearby atoms within 0.07 Å (0.2 Å in a flexible network, if its bonds match), and the main spins and their couplings within 15%, in HSE06 or on a mesh if one was run. Spins and tensors are averaged over it, since the supercell and its k-point often have less symmetry than the defect. Where they split like nuclei by more than that, the group found is too low. A shell is the nuclei of one element that lie about as far from the defect's middle and whose principal values match within about 5% of the largest, by symmetry or by chance. Its values are their mean, and its place, neighbours and axis are those of one of them. Only the defect's own atoms, those with the most spin and the most strongly coupled are given, and none that lies nearly as close to the defect's image in the next cell. The values are for one frozen structure, whose spin can be gathered on fewer atoms than ESR finds. A real centre that hops or tunnels between like distortions shows their average, and one on another of the host's sites may differ.", "approximate_point_group": "C1", "shells": [{"nucleus": "²⁷Al", "count": 1, "role": "the defect's own", "place_Å": "0.08 0.00 -1.09", "from_the_nearest_atom_with_the_most_spin_Å": 1.84, "neighbours": "5 O at 1.78 to 1.85 Å", "spin_on_each_atom": {"HSE06": -0.014, "DD-PBE0": -0.013, "r²SCAN": -0.013, "PBEsol": -0.01}, "spin_in_its_sphere_in_HSE06": {"s": -0.004, "p": -0.006, "d": -0.003}, "isotropic_a_MHz": {"HSE06": -31.0, "DD-PBE0": -28.4, "r²SCAN": -27.2, "PBEsol": -23.6}, "axial_b_MHz": {"HSE06": -0.76, "DD-PBE0": -0.81, "r²SCAN": -0.74, "PBEsol": -0.87}, "principal_values_in_HSE06_MHz": [-32.5, -30.4, -30.1], "axis_of_b_in_HSE06": "0.06 -0.01 1.00", "quadrupole_coupling_eQVzz/h_MHz": {"HSE06": 5.46, "DD-PBE0": 5.43, "r²SCAN": 5.18, "PBEsol": 5.44}, "η_in_HSE06": 0.38}, {"nucleus": "¹⁷O", "count": 2, "role": "the one with the most spin in HSE06", "place_Å": "-1.32 -1.15 -0.72", "neighbours": "1 Al at 1.85 Å, 1 Ti at 2.28 Å and 4 Sr at 2.70 to 2.93 Å", "spin_on_each_atom": {"HSE06": 0.475, "DD-PBE0": 0.463, "r²SCAN": 0.444, "PBEsol": 0.399}, "spin_in_its_sphere_in_HSE06": {"s": 0.01, "p": 0.404}, "isotropic_a_MHz": {"HSE06": -49.8, "DD-PBE0": -42.5, "r²SCAN": -68.8, "PBEsol": -28.6}, "core's_part_of_a_in_HSE06_MHz": 65.2, "axial_b_MHz": {"HSE06": -75.4, "DD-PBE0": -73.1, "r²SCAN": -70.2, "PBEsol": -60.6}, "principal_values_in_HSE06_MHz": [-201, 26.4, 24.8], "axis_of_b_in_HSE06": "-0.37 0.93 0.03", "quadrupole_coupling_eQVzz/h_MHz": {"HSE06": -7.58, "DD-PBE0": -7.25, "r²SCAN": -6.7, "PBEsol": -5.58}, "η_in_HSE06": 0.29}, {"nucleus": "¹⁷O", "count": 2, "place_Å": "-1.35 -4.04 -0.92", "from_the_nearest_atom_with_the_most_spin_Å": 2.89, "neighbours": "2 Ti at 1.93 to 2.00 Å and 3 Sr at 2.60 to 2.81 Å", "spin_on_each_atom": {"HSE06": 0.022, "DD-PBE0": 0.025, "r²SCAN": 0.03, "PBEsol": 0.037}, "spin_in_its_sphere_in_HSE06": {"s": 0.001, "p": 0.021}, "isotropic_a_MHz": {"HSE06": -4.72, "DD-PBE0": -4.46, "r²SCAN": -6.65, "PBEsol": -3.84}, "core's_part_of_a_in_HSE06_MHz": 3.31, "axial_b_MHz": {"HSE06": -3.92, "DD-PBE0": -4.32, "r²SCAN": -5.14, "PBEsol": -5.86}, "principal_values_in_HSE06_MHz": [-12.6, -0.81, -0.8], "axis_of_b_in_HSE06": "0.36 0.93 0.06", "quadrupole_coupling_eQVzz/h_MHz": {"HSE06": -1.36, "DD-PBE0": -1.24, "r²SCAN": -1.16, "PBEsol": -0.9}, "η_in_HSE06": 0.62}, {"nucleus": "⁸⁷Sr", "count": 1, "place_Å": "-2.90 0.00 1.13", "from_the_nearest_atom_with_the_most_spin_Å": 2.67, "neighbours": "11 O at 2.64 to 2.80 Å", "spin_on_each_atom": {"HSE06": -0.005, "DD-PBE0": -0.004, "r²SCAN": -0.004, "PBEsol": -0.003}, "spin_in_its_sphere_in_HSE06": {"s": -0.004, "d": -0.003}, "isotropic_a_MHz": {"HSE06": 6.06, "DD-PBE0": 5.37, "r²SCAN": 6.16, "PBEsol": 3.63}, "axial_b_MHz": {"HSE06": 0.43, "DD-PBE0": 0.38, "r²SCAN": 0.35, "PBEsol": 0.23}, "principal_values_in_HSE06_MHz": [6.92, 5.93, 5.32], "axis_of_b_in_HSE06": "-0.66 0.02 0.76", "quadrupole_coupling_eQVzz/h_MHz": {"HSE06": -23.7, "DD-PBE0": -23.5, "r²SCAN": -24.3, "PBEsol": -23.4}, "η_in_HSE06": 0.5}, {"nucleus": "¹⁷O", "count": 2, "place_Å": "1.31 1.34 -0.74", "from_the_nearest_atom_with_the_most_spin_Å": 2.64, "neighbours": "1 Al at 1.85 Å, 1 Ti at 1.93 Å and 3 Sr at 2.74 to 2.85 Å", "spin_on_each_atom": {"HSE06": 0.012, "DD-PBE0": 0.015, "r²SCAN": 0.021, "PBEsol": 0.03}, "spin_in_its_sphere_in_HSE06": {"p": 0.012}, "isotropic_a_MHz": {"HSE06": -0.96, "DD-PBE0": -0.9, "r²SCAN": -2.42, "PBEsol": -0.91}, "core's_part_of_a_in_HSE06_MHz": 2.03, "axial_b_MHz": {"HSE06": -2.52, "DD-PBE0": -3.0, "r²SCAN": -3.9, "PBEsol": -5.08}, "principal_values_in_HSE06_MHz": [-6.01, 1.69, 1.43], "axis_of_b_in_HSE06": "0.92 -0.40 0.05", "quadrupole_coupling_eQVzz/h_MHz": {"HSE06": -1.66, "DD-PBE0": -1.54, "r²SCAN": -1.39, "PBEsol": -1.06}, "η_in_HSE06": 0.55}, {"nucleus": "⁸⁷Sr", "count": 1, "place_Å": "-2.84 -0.01 -2.77", "from_the_nearest_atom_with_the_most_spin_Å": 2.79, "neighbours": "12 O at 2.65 to 2.91 Å", "spin_on_each_atom": {"HSE06": -0.005, "DD-PBE0": -0.005, "r²SCAN": -0.004, "PBEsol": -0.003}, "spin_in_its_sphere_in_HSE06": {"s": -0.003, "d": -0.003}, "isotropic_a_MHz": {"HSE06": 4.06, "DD-PBE0": 3.63, "r²SCAN": 4.67, "PBEsol": 2.53}, "axial_b_MHz": {"HSE06": 0.25, "DD-PBE0": 0.21, "r²SCAN": 0.21, "PBEsol": 0.11}, "principal_values_in_HSE06_MHz": [4.56, 3.91, 3.71], "axis_of_b_in_HSE06": "0.55 0.01 0.84", "quadrupole_coupling_eQVzz/h_MHz": {"HSE06": -13.4, "DD-PBE0": -13.4, "r²SCAN": -13.9, "PBEsol": -12.7}, "η_in_HSE06": 0.72}, {"nucleus": "⁸⁷Sr", "count": 2, "place_Å": "-0.09 2.83 1.14", "from_the_nearest_atom_with_the_most_spin_Å": 2.78, "neighbours": "11 O at 2.63 to 2.88 Å", "spin_on_each_atom": {"HSE06": 0.0, "DD-PBE0": 0.001, "r²SCAN": 0.0, "PBEsol": 0.001}, "spin_in_its_sphere_in_HSE06": {"s": -0.001}, "isotropic_a_MHz": {"HSE06": 0.97, "DD-PBE0": 1.0, "r²SCAN": 1.15, "PBEsol": 1.1}, "axial_b_MHz": {"HSE06": -0.34, "DD-PBE0": -0.33, "r²SCAN": -0.31, "PBEsol": -0.25}, "principal_values_in_HSE06_MHz": [1.33, 1.29, 0.28], "axis_of_b_in_HSE06": "0.45 0.63 0.63", "quadrupole_coupling_eQVzz/h_MHz": {"HSE06": 17.3, "DD-PBE0": 16.8, "r²SCAN": 16.5, "PBEsol": 14.4}, "η_in_HSE06": 0.84}, {"nucleus": "⁴⁷Ti", "count": 2, "place_Å": "-2.88 2.79 -0.81", "from_the_nearest_atom_with_the_most_spin_Å": 2.28, "neighbours": "6 O at 1.83 to 2.28 Å", "spin_on_each_atom": {"HSE06": -0.005, "DD-PBE0": -0.005, "r²SCAN": -0.006, "PBEsol": -0.005}, "spin_in_its_sphere_in_HSE06": {"d": -0.005}, "isotropic_a_MHz": {"HSE06": 0.77, "DD-PBE0": 0.75, "r²SCAN": 1.28, "PBEsol": 0.74}, "core's_part_of_a_in_HSE06_MHz": -0.26, "axial_b_MHz": {"HSE06": -0.29, "DD-PBE0": -0.29, "r²SCAN": -0.24, "PBEsol": -0.24}, "principal_values_in_HSE06_MHz": [1.12, 1.01, 0.19], "axis_of_b_in_HSE06": "-0.68 0.73 -0.04", "quadrupole_coupling_eQVzz/h_MHz": {"HSE06": 30.8, "DD-PBE0": 30.2, "r²SCAN": 30.3, "PBEsol": 27.0}, "η_in_HSE06": 0.26}], "agreement_between_methods": {"about": "Each is against HSE06. The overlap is 1 − Σ|s − s′|/Σ(|s| + |s′|) over all atoms, and is 1 where their spins are the same. The counts and the mean are over the shells above that have a principal value of 5 MHz or more in HSE06, and the mean is of the changes' sizes, in the principal value whose axis lies nearest to that of HSE06's largest.", "DD-PBE0": {"overlap_of_the_atoms'_spins": 0.98, "shells_with_the_same_sign_of_a": "5 of 5", "same_strongest_shell": true, "mean_change_in_the_largest_principal_value_percent": 9}, "r²SCAN": {"overlap_of_the_atoms'_spins": 0.94, "shells_with_the_same_sign_of_a": "5 of 5", "same_strongest_shell": true, "mean_change_in_the_largest_principal_value_percent": 24}, "PBEsol": {"overlap_of_the_atoms'_spins": 0.85, "shells_with_the_same_sign_of_a": "5 of 5", "same_strongest_shell": true, "mean_change_in_the_largest_principal_value_percent": 39}}, "host_crystal": {"space_group": "I4/mcm", "primitive_cell_Å": ["-5.5178 0.0000 0.0000", "0.0000 -5.5178 0.0000", "2.7589 2.7589 3.9129"], "supercell_matrix": [[-2, 1, 0], [-1, -1, 1], [2, 1, 3]], "nearest_image_Å": 12.3}, "run_times": ["a rough start in PBEsol or PBEsol+U, an HSE06 relaxation, and the couplings in HSE06 and then in the three other methods, in VASP (129 atoms): 4,739 s on 16 vCPUs (Intel Xeon)."]}